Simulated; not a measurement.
{"formula": "LuCuO2", "space_group": "P6_3/mmc", "property": "dielectric response", "method": {"name": "r²SCAN perturbation theory, at 0 K", "program": "our DFT code", "known_error": "In our tests against measurements, in r²SCAN, electronic permittivities under 5, in transition metals' compounds, were typically 10% off (4 crystals), and static ones under 20 were 4% off (85, mostly measured at room temperature)."}, "notes": ["Our six compounds of Cu had electronic permittivities 15 to 38% too high.", "The indices and the reflectance, at normal incidence, hold well below the gap and above the vibrations, and the polarisability is by Clausius and Mossotti's relation. A single permittivity is a mean over directions, and the single index and the reflectance follow from the mean electronic permittivity. The principal indices are listed lowest first, and the birefringence is their spread.", "Tensors have x along a and y in the plane of a and b, and a Born tensor is that of the atom at its site's listed position, with a row for each direction of the field.", "The listed frequencies are harmonic, at Γ and transverse, with each degenerate set given once. Stability away from Γ wasn't calculated.", "The remaining notes are on the crystal's structure and ground state.", "r²SCAN binds monovalent Cu in oxides too weakly against divalent Cu and the metal, by about 0.1 eV for each Cu atom in our test against measurement. So it makes Cu₂O unstable against CuO and Cu, though the real one is stable.", "r²SCAN puts Cu's and Ag's filled d levels too high, so such a compound's gap is typically 0.8 to 1.5 eV too narrow, and can close."], "structure": {"cell": {"a": 3.427, "c": 11.379}, "sites": [["Lu", "2a", 0, 0, 0], ["Cu", "2c", "1/3", "2/3", 0.25], ["O", "4f", "1/3", "2/3", 0.0905]], "relaxed_in": "r²SCAN", "starting_structure": "a calculated one from the Alexandria database"}, "values": {"static_permittivity": 10.5, "electronic_permittivity": 4.8, "ionic_permittivity": 5.7, "refractive_index": 2.19, "principal_refractive_indices": [2.071, 2.247, 2.247], "birefringence": 0.176, "reflectance_below_the_gap": 0.139, "electronic_polarisability_Å3_per_formula_unit": 7.72, "static_permittivity_tensor": [[11.9, 0, 0], [0, 11.9, 0], [0, 0, 7.63]], "electronic_permittivity_tensor": [[5.05, 0, 0], [0, 5.05, 0], [0, 0, 4.29]], "born_charges_e": [{"site": "Lu", "mean": 3.88, "tensor": [[4.17, 0, 0], [0, 4.17, 0], [0, 0, 3.29]]}, {"site": "Cu", "mean": 0.52, "tensor": [[0.08, 0, 0], [0, 0.08, 0], [0, 0, 1.4]]}, {"site": "O", "mean": -2.2, "tensor": [[-2.12, 0, 0], [0, -2.12, 0], [0, 0, -2.35]]}], "infrared_active_frequencies_cm-1": [114, 225, 319, 619], "permittivity_that_each_adds": [1.01, 0.62, 3.57, 0.5], "other_optical_frequencies_cm-1": [29, 109, 139, 223, 285, 396, 416, 668, 691, 743], "highest_polar_longitudinal_frequency_cm-1": 723}, "ground_state": {"method": "r²SCAN", "program": "our DFT code", "energy_above_hull_meV_per_atom": 31, "magnetic_order": "none"}, "notes_on_the_results": {"notes": ["Of the 5.70 that the ions add to the mean permittivity, 3.57 comes from the vibration at 319 cm⁻¹ (kinetic energy 88% O), 1.01 from that at 114 cm⁻¹ (73% Cu and 27% Lu) and 0.62 from that at 225 cm⁻¹ (51% Cu, 35% Lu and 14% O). The polar vibrations' mean frequency, weighted by what each adds and taken over inverse squares, is 212 cm⁻¹.", "The lowest optical vibration's kinetic energy is 86% Lu and 14% O, and the highest one's 84% O and 16% Cu.", "The structure's symmetry forbids piezoelectricity.", "The remaining notes are on the crystal's structure and ground state.", "An estimate puts this formula's other structure higher. It rests on a stored DFT result in VASP's r²SCAN, shifted by a fit to the scale of our DFT code's r²SCAN. Only the shift depends on a structure that a learned potential relaxed."]}, "run_times": {"this_property": ["Our DFT code, r²SCAN DFPT Γ-point phonons, permittivity and Born charges with their ground state (8 atoms, 192 k-points, further k-points of its own for the field's response): 24 s on 16 vCPUs (AMD EPYC)."]}}